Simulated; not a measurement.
{"formula": "C10H8I2N2O2Pb", "space_group": "C2/c", "property": "effective masses", "method": {"name": "r²SCAN+rVV10 without spin–orbit coupling or phonons, as the bare bands' conductivity masses, averaged over each edge's carriers at 300 K", "program": "The DFT code and BoltzTraP2 26.3.1"}, "notes": ["A carrier's mass is the harmonic mean over directions.", "The distance to the next band is the least at one k-point, among the states within 0.1 eV of the edge.", "A density-of-states mass gives the effective density of states at 300 K, and can lie under the conductivity mass where a band isn't parabolic.", "Spin–orbit coupling on its heavy atoms can change the masses markedly.", "Values are capped at 50 mₑ. A heavier mass is only rough, and the interpolation's noise can make it far too light.", "Coordinates of k are in the reciprocal axes of the conventional cell.", "The remaining notes are on the crystal's structure and ground state.", "The gap in r²SCAN+rVV10 is typically 20 to 30% too narrow, by our tests.", "With spin–orbit coupling a gap in r²SCAN+rVV10 is usually too narrow, so it needn't be nearer the real one than the gap without."], "caution": "Some of these results are doubtful; see the notes after them.", "values": {"electron_mass_mₑ": 9.6, "electron_masses_by_direction_mₑ": {"at 2° from c": 6.9, "along b": 8.2, "at 2° from the normal to the bc plane": 22}, "electron_density_of_states_mass_mₑ": 7.9, "effective_density_of_conduction_states_at_300_K_per_cm3": 5.6e+20, "conduction_bottom_at": "Γ", "distance_to_the_next_conduction_band_eV": 0.0, "hole_mass_mₑ": 11, "hole_masses_by_direction_mₑ": {"at 3° from c": 4.8, "along b": 22, "at 3° from the normal to the bc plane": "over 50"}, "hole_density_of_states_mass_mₑ": 15, "effective_density_of_valence_states_at_300_K_per_cm3": 1.4e+21, "valence_top_at": "near k = (0.48, 0, −0.28)", "distance_to_the_next_valence_band_eV": 0.0}, "structure": {"cell": {"a": 18.708, "b": 8.456, "c": 9.513, "beta": 115.13}, "sites": [["N", "8f", 0.089, 0.0938, 0.2923], ["H", "8f", 0.0374, 0.2371, 0.9173], ["H", "8f", 0.1823, 0.2452, 0.0814], ["H", "8f", 0.1992, 0.1904, 0.3599], ["H", "8f", 0.2339, 0.4745, 0.9476], ["Pb", "4e", 0, 0.4345, 0.25], ["C", "8f", 0.0422, 0.0246, 0.8032], ["C", "8f", 0.0759, 0.1468, 0.9071], ["C", "8f", 0.1566, 0.1494, 0.9997], ["C", "8f", 0.1678, 0.0923, 0.3801], ["C", "8f", 0.2028, 0.0285, 0.9841], ["O", "8f", 0.058, 0.208, 0.1914], ["I", "8f", 0.1221, 0.3907, 0.6075]], "relaxed_in": "r²SCAN+rVV10", "starting_structure": "a measured one from the Crystallography Open Database"}, "ground_state": {"method": "r²SCAN+rVV10", "program": "dft", "energy_above_hull_meV_per_atom": 346, "magnetic_order": "none"}, "notes_on_the_results": {"notes": ["The valence band comes within 0.02 eV of its top at Γ too.", "Holes, whose edge lies at a point near k = (0.48, 0, −0.28): 4.83 mₑ at 3° from c, 22.0 along b and 54 at 3° from the normal to the bc plane, with a harmonic mean of 11.1. Their band comes within 0.02 eV of that edge at Γ, where the gap counts as direct. Their density-of-states mass, with all bands and valleys, is 14.9 mₑ. At the edge's own wavevector, the next band lies 0.11 eV lower. Among the states within 0.1 eV of the edge, that vertical distance falls to zero.", "With spin–orbit coupling the conduction bottom is at a point near k = (0.33, 0, 0), so the electrons' masses may differ from these.", "A check of the slopes at some points suggests that the interpolation makes the holes about 12% too heavy."], "on_the_method": {"known_error": "We have no test on bands as narrow as its electrons' and holes', whose masses depend strongly on the functional, and whose real carriers often hop as small polarons."}}, "run_times": {"this_property": ["r²SCAN+rVV10 single point with band energies, 6 runs (50 atoms, 16 k-points): from 10 s (bands at 1 k-point) to 65 s (bands at 320 k-points) on 16 vCPUs (AMD EPYC), summing to 3.9 min.", "BoltzTraP2, band interpolation and Boltzmann transport (50 atoms, 8 bands, 375 irreducible k-points): 4 s on 4 vCPUs (Intel Xeon).", "Together these used 62 vCPU-minutes."]}}